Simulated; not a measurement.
{"formula": "CsMnSb", "space_group": "P4/nmm", "property": "electric field gradients and quadrupole couplings", "method": {"name": "r²SCAN+rVV10", "program": "dft", "known_error": "In our tests on 74 crystals, none a known magnet or with a U, 83 quadrupole couplings lay typically 10% from the measured ones, but small ones can be far off, and in four salts with nearly degenerate d orbitals Fe's Mössbauer splittings were mostly 1.6 to 3 times too large."}, "notes": ["The gradients are for atoms at rest. Vzz is the tensor's principal value of largest size. A coupling is the size of eQVzz/h, for the isotope's tabulated quadrupole moment Q (Stone, IAEA, INDC(NDS)-0833, 2021).", "Spin–orbit coupling is left out, which can move the gradients at and beside Sb. In our tests it moved some heavy elements' by next to nothing, and Bi's in Bi₂Se₃ by over half.", "The gradients are those of the magnetic state, whose order, uneven filling of the orbitals or slight distortion can give a site a gradient or an asymmetry that the structure's symmetry forbids. Where it makes a site's atoms differ, the largest is given. An NQR line leaves out the hyperfine field of that order, which would split it.", "The remaining notes are on the crystal's structure and ground state.", "Without a U, the gap in r²SCAN+rVV10 of a compound with moments on an open d shell can be several times too narrow.", "With spin–orbit coupling a gap in r²SCAN+rVV10 is usually too narrow, so it needn't be nearer the real one than the gap without.", "r²SCAN+rVV10 can choose the wrong magnetic order, or give one to a crystal that really has none."], "values": {"sites": {"Cs": {"Vzz_1e21_V_per_m2": -0.56, "asymmetry": 0.0, "isotope": "133Cs", "quadrupole_coupling_size_MHz": 0.046, "highest_NQR_line_MHz": 0.01}, "Mn": {"Vzz_1e21_V_per_m2": 1.81, "asymmetry": 0.0, "isotope": "55Mn", "quadrupole_coupling_size_MHz": 14.4, "highest_NQR_line_MHz": 4.33}, "Sb": {"Vzz_1e21_V_per_m2": -1.12, "asymmetry": 0.0, "Vzz_axis": "along c", "isotope": "121Sb", "quadrupole_coupling_size_MHz": 14.7, "highest_NQR_line_MHz": 4.41}}}, "structure": {"origin_choice": 2, "cell": {"a": 4.726, "c": 8.914}, "sites": [["Cs", "2c", 0.25, 0.25, 0.358], ["Mn", "2a", 0.75, 0.25, 0], ["Sb", "2c", 0.25, 0.25, 0.8306]], "relaxed_in": "r²SCAN+rVV10", "starting_structure": "a calculated one from the Materials Project"}, "ground_state": {"method": "r²SCAN+rVV10", "program": "dft", "energy_above_hull_meV_per_atom": 0, "magnetic_order": "antiferromagnetic"}, "notes_on_the_results": {"notes": ["By Löwdin's projections, Sb's p orbital along the axis of Vzz holds 1.43 electrons, and the two across it 1.39 each on average. These counts move charge from anions to cations, so they compare only between sites with like neighbours, and to about 0.03 electron. In our tests an imbalance of under 0.2 electron followed the gradient poorly."]}, "run_times": {"this_property": ["r²SCAN+rVV10 single point with electric field gradients (12 atoms, 128 k-points, spin-polarised): 28 s on 16 vCPUs (AMD EPYC).", "r²SCAN+rVV10 single point (12 atoms, 128 k-points, spin-polarised): 24 s on 16 vCPUs (AMD EPYC).", "Together these used 14 vCPU-minutes."]}}